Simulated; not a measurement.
{"formula": "MgCuP", "space_group": "Pnma", "property": "orbital make-up of the electronic states", "method": {"name": "r²SCAN, with Löwdin's projections of the states", "program": "our DFT code", "known_error": "In our tests on 61 crystals, our DFT code and VASP agreed within 0.05 eV on a centre and 1 point on a share nine times in ten, but another choice of orbitals often changes a share by 10 to 60% of itself, and typically moves a centre by 0.1 eV, or by 0.3 for an early metal's d and 0.7 for a metal's p."}, "notes": ["Our DFT code projects the states on free atoms' orbitals, made orthogonal by Löwdin's method, and our own script averages over energy, so counts and shares are approximate.", "A shell's centre is the mean energy of the middle 80% of its filled states, over all its element's atoms, and its marks are the means around their 10% and 90% points. Its count includes its share of the bonds, so a formally empty shell has one too.", "Energies are from the valence-band top, and states are counted down to −12 eV, or −17 for P 3p. A shell may have gaps between its marks, so its centre is a mean and needn't be a level. Weight in a distant band can pull a mark far out, and the centre too.", "The shares of the highest filled and the lowest empty state are means over any states that are degenerate with them. Those within 0.3 eV can differ, since a flatter band nearby can outweigh that state."], "caution": "Some of these results are doubtful; see the notes after them.", "values": {"filled_shells": {"Cu 3d": {"electrons_per_atom": 9.8, "centre_eV": -3.73, "lower_mark_eV": -5.2, "upper_mark_eV": -2.3}, "P 3p": {"electrons_per_atom": 4.8, "centre_eV": -4.16, "lower_mark_eV": -6.8, "upper_mark_eV": -1.2}}, "shares_within_0.3_eV_of_the_valence_band_top_percent": {"P 3p": 70, "Cu 3d": 25, "the rest": 5}, "shares_within_0.3_eV_of_the_conduction_band_bottom_percent": {"Cu 3d": 10, "P 3p": 4, "the rest": 86}, "shares_of_the_highest_filled_state_percent": {"P 3p": 72, "Cu 3d": 25, "the rest": 3}, "shares_of_the_lowest_empty_state_percent": {"Cu 3d": 11, "P 3p": 1, "the rest": 88}}, "structure": {"cell": {"a": 6.495, "b": 3.823, "c": 7.088}, "sites": [["Mg", "4c", 0.0311, 0.25, 0.1802], ["Cu", "4c", 0.1254, 0.25, 0.5615], ["P", "4c", 0.2537, 0.25, 0.8785]], "relaxed_in": "r²SCAN", "starting_structure": "a calculated one from the Materials Project"}, "ground_state": {"method": "r²SCAN", "program": "our DFT code", "energy_above_hull_meV_per_atom": 0, "magnetic_order": "none"}, "notes_on_the_results": {"notes": ["The rest of the states lies in shells that aren't named, such as most elements' outer s, or in no orbital, as between the atoms. At the conduction-band bottom it is so large that the named shells are a poor description. Most metals' empty p shells aren't projected on, so their neighbours' counts and shares take in part of that weight.", "The remaining notes are on the crystal's structure and ground state.", "In r²SCAN, a gap as narrow as this crystal's is often half the real one, or less."]}, "run_times": {"this_property": ["Our DFT code, r²SCAN single point with density of states (12 atoms, 160 k-points, 1,080-point k-mesh for the density of states): 24 s on 16 vCPUs (AMD EPYC)."]}}